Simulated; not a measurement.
{"formula": "La3SiN4F", "space_group": "Pnma", "property": "dielectric response", "method": {"name": "r²SCAN perturbation theory, at 0 K", "program": "dft", "known_error": "In our tests against measurements, in r²SCAN, electronic permittivities of main-group and closed-shell compounds were typically 4% too high (65 crystals), and static ones from 20 to 40 were 16% off (20, mostly measured at room temperature)."}, "notes": ["The indices and the reflectance, at normal incidence, hold well below the gap and above the vibrations, and the polarisability is by Clausius and Mossotti's relation. A single permittivity is a mean over directions, and the single index and the reflectance follow from the mean electronic permittivity. The principal indices are listed lowest first, and the birefringence is their spread.", "Tensors have x along a and y in the plane of a and b, and a Born tensor is that of the atom at its site's listed position, with a row for each direction of the field. An element's sites are numbered in the structure's order.", "The listed frequencies are harmonic, at Γ and transverse, with each degenerate set given once. Stability away from Γ wasn't calculated.", "The remaining notes are on the crystal's structure and ground state.", "The gap in r²SCAN is typically 20 to 30% too narrow, by our tests."], "caution": "Some of these results are doubtful; see the notes after them.", "structure": {"cell": {"a": 9.936, "b": 7.739, "c": 6.9}, "sites": [["La", "4c", 0.0335, 0.25, 0.0861], ["La", "8d", 0.1624, 0.0253, 0.5995], ["Si", "4c", 0.3935, 0.25, 0.809], ["N", "4c", 0.2232, 0.25, 0.8731], ["N", "4c", 0.4925, 0.25, 0.0199], ["N", "8d", 0.0777, 0.5568, 0.1906], ["F", "4c", 0.2736, 0.25, 0.3378]], "relaxed_in": "r²SCAN", "starting_structure": "a calculated one from the Materials Project"}, "values": {"static_permittivity": 29.7, "electronic_permittivity": 6.47, "ionic_permittivity": 23.3, "refractive_index": 2.54, "principal_refractive_indices": [2.481, 2.57, 2.576], "birefringence": 0.095, "reflectance_below_the_gap": 0.19, "electronic_polarisability_Å3_per_formula_unit": 20.4, "static_permittivity_tensor": [[35.3, 0, 0], [0, 27.1, 0], [0, 0, 26.8]], "electronic_permittivity_tensor": [[6.64, 0, 0], [0, 6.6, 0], [0, 0, 6.16]], "born_charges_e": [{"site": "La1", "mean": 4.19, "tensor": [[3.47, 0, -0.09], [0, 4.7, 0], [-0.28, 0, 4.4]]}, {"site": "La2", "mean": 4.02, "tensor": [[4.48, -0.07, 0.43], [-0.01, 3.98, 0.73], [0.38, 0.77, 3.59]]}, {"site": "Si", "mean": 2.76, "tensor": [[2.82, 0, 0.09], [0, 3.15, 0], [0.03, 0, 2.32]]}, {"site": "N1", "mean": -3.38, "tensor": [[-3.81, 0, 0.12], [0, -3.09, 0], [0.36, 0, -3.24]]}, {"site": "N2", "mean": -3.37, "tensor": [[-3.21, 0, -0.16], [0, -3.74, 0], [-0.14, 0, -3.17]]}, {"site": "N3", "mean": -3.27, "tensor": [[-3.21, 0, 0.05], [-0.15, -3.69, -0.36], [0.02, -0.56, -2.91]]}, {"site": "F", "mean": -1.7, "tensor": [[-1.81, 0, 0.25], [0, -1.6, 0], [-0.07, 0, -1.69]]}], "infrared_active_frequencies_cm-1": [83, 93, 97, 110, 128, 130, 136, 146, 147, 152, 165, 175, 189, 193, 198, 224, 231, 236, 243, 251, 259, 261, 278, 281, 316, 386, 395, 455, 505, 509, 518, 543, 573, 757, 770, 779, 796, 826, 827, 835], "permittivity_that_each_adds": [0.14, 0.01, 0.01, 0.0, 0.0, 2.36, 0.44, 1.93, 0.85, 2.52, 1.52, 2.04, 0.17, 2.47, 0.92, 2.53, 0.03, 0.46, 0.45, 0.26, 0.49, 1.22, 0.27, 0.44, 0.18, 0.04, 0.03, 0.01, 0.22, 0.26, 0.16, 0.03, 0.0, 0.13, 0.05, 0.15, 0.09, 0.03, 0.31, 0.02], "other_optical_frequencies_cm-1": [71, 73, 78, 79, 88, 89, 97, 99, 112, 115, 121, 122, 125, 127, 128, 131, 133, 137, 139, 149, 153, 154, 156, 166, 182, 183, 185, 188, 196, 205, 209, 228, 236, 244, 249, 256, 267, 280, 282, 291, 308, 311, 316, 321, 386, 399, 406, 446, 467, 496, 506, 513, 523, 539, 551, 578, 750, 753, 779, 816, 826, 828, 843, 848, 853], "highest_polar_longitudinal_frequency_cm-1": 899}, "ground_state": {"method": "r²SCAN", "program": "dft", "energy_above_hull_meV_per_atom": 0, "magnetic_order": "none"}, "notes_on_the_results": {"notes": ["The k-mesh may be coarse for the vibrations. It wasn't refined further, since a small error in their forces would change the static permittivity by under 4%.", "Of the 23.3 that the ions add to the mean permittivity, 2.53 comes from the vibration at 224 cm⁻¹ (kinetic energy 82% N), 2.52 from that at 152 cm⁻¹ (46% La, 31% N and 16% F) and 2.47 from that at 193 cm⁻¹ (55% La and 34% F). The lowest vibration that adds 0.1 or more is at 83 cm⁻¹ (98% La), and adds 0.14. The polar vibrations' mean frequency, weighted by what each adds and taken over inverse squares, is 176 cm⁻¹.", "The lowest optical vibration's kinetic energy is 81% La, and the highest one's 70% N and 29% Si.", "The structure's symmetry forbids piezoelectricity."]}, "run_times": {"this_property": ["r²SCAN DFPT Γ-point phonons, permittivity and Born charges with their ground state (36 atoms, 36 k-points, further k-points of its own for the field's response): 2.9 min on 16 vCPUs (AMD EPYC)."]}}